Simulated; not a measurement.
{"formula": "Sr2CaPbSe4", "space_group": "P2/m", "property": "spin–orbit splittings at the band edges", "method": {"name": "r²SCAN with spin–orbit coupling", "program": "dft", "known_error": "In our tests on 11 semiconductors with no atom heavier than tellurium, r²SCAN's split-off energies were typically 5% under the measured ones (in Carrier and Wei, arXiv:cond-mat/0403409), while its gaps are usually too narrow, and its spin splittings have had only one test against measurement (Sakano et al., arXiv:1205.3005)."}, "notes": ["The bands, and so the gap, were made self-consistent with spin–orbit coupling, with no atom moved.", "The crystal has an inversion, which with time reversal keeps every level twofold, so no band's spins are split.", "Coordinates of k are in the reciprocal axes of the conventional cell.", "The remaining notes are on the crystal's structure and ground state.", "The gap in r²SCAN+rVV10 is typically 20 to 30% too narrow, by our tests.", "With spin–orbit coupling a gap in r²SCAN+rVV10 is usually too narrow, so it needn't be nearer the real one than the gap without."], "values": {"r²SCAN_gap_without_the_coupling_eV": 2.57, "r²SCAN_gap_with_the_coupling_eV": 2.23, "valence_top_at": "zone-boundary point k = (0, 0, 0.5)", "conduction_bottom_at": "zone-boundary point k = (0.5, 0, 0)", "valence_spin_splitting_meV": 0, "valence_spin_splitting_coefficient_α_eV_Å": 0, "conduction_spin_splitting_meV": 0, "conduction_spin_splitting_coefficient_α_eV_Å": 0}, "structure": {"cell": {"a": 7.509, "b": 4.343, "c": 7.544, "beta": 109.44}, "sites": [["Sr", "1a", 0, 0, 0], ["Sr", "1f", 0, 0.5, 0.5], ["Ca", "1e", 0.5, 0.5, 0], ["Pb", "1g", 0.5, 0, 0.5], ["Se", "2m", 0.2589, 0, 0.7588], ["Se", "2n", 0.2547, 0.5, 0.2452]], "relaxed_in": "r²SCAN+rVV10", "starting_structure": "a calculated one from the Alexandria database"}, "ground_state": {"method": "r²SCAN+rVV10", "program": "dft", "energy_above_hull_meV_per_atom": 21, "magnetic_order": "none"}, "notes_on_the_results": {"notes": ["Without the coupling, neither edge is a threefold level that lies clear of the other bands, so no split-off energy is given."]}, "run_times": {"this_property": ["r²SCAN single point, 2 runs (8 atoms): 11 s (48 k-points) and 17 s (168 k-points) on 4 vCPUs (Intel Xeon).", "r²SCAN single point with band energies, 2 runs (8 atoms, 48 k-points): 16 s (bands at 51 k-points) and 33 s (bands at 109 k-points) on 4 vCPUs (Intel Xeon).", "r²SCAN+SOC single point with band energies (8 atoms, 48 k-points, with a search for the band edges over many further k-points): 20 s on 16 vCPUs (Intel Xeon).", "Together these used 10 vCPU-minutes."]}}